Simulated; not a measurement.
{"formula": "AgInTe2", "space_group": "I-42d", "property": "point defect", "of": {"defect": "Ag vacancy"}, "method": {"name": "HSE06 supercell at one k-point, with the atoms held where r²SCAN+rVV10 left them after a search in PBEsol, and corrected for its size", "program": "VASP 6.6.1, with our DFT code for the band gap and the permittivities, and pydefect 0.10.1 for the correction", "known_error": "This sort of defect wasn't checked systematically, but donors' levels deeper than 0.1 eV were 0.3 eV from measured ones on average, and anion vacancies' 0.5 eV."}, "notes": ["Charges from +1 to −1 were calculated, in a supercell of 48 atoms whose images lie 12.1 Å apart. There, at one mean-value k-point, away from Γ, VASP relaxed six defect structures with PBEsol, and then, with r²SCAN+rVV10, the best at each charge that the defect held. A relaxation stops, often at its first step in the second functional, once it is predicted to gain under 4 meV more in the first or 8 meV in the second, and that gain is counted. One that runs out of steps may have up to 50 meV left. The size correction (after Kumagai and Oba) uses a static permittivity of 11.9 to 12.6 by axis.", "A shallow level's depth isn't the hybrid's own, since the model takes its mass and permittivity from the study in r²SCAN.", "The remaining notes are on the crystal's structure and ground state.", "r²SCAN+rVV10 puts Cu's and Ag's filled d levels too high, so such a compound's gap is typically 0.6 to 1.1 eV too narrow, and can close.", "With spin–orbit coupling a gap in r²SCAN+rVV10 is usually too narrow, so it needn't be nearer the real one than the gap without."], "caution": "Some of these results are doubtful; see the notes after them.", "structure": {"cell": {"a": 6.476, "c": 12.758}, "sites": [["Ag", "4a", 0, 0, 0], ["In", "4b", 0, 0, 0.5], ["Te", "8d", 0.2457, 0.25, 0.125]], "relaxed_in": "r²SCAN+rVV10", "starting_structure": "a measured one from the Crystallography Open Database"}, "values": {"host_band_gap_eV": 0.99, "stable_charges": [0, -1], "transition_levels": [{"charges": "0/-1", "above_valence_band_eV": 0.03, "below_conduction_band_eV": 0.96, "kind": "shallow acceptor"}]}, "ground_state": {"method": "r²SCAN+rVV10", "program": "our DFT code", "energy_above_hull_meV_per_atom": 0, "magnetic_order": "none"}, "notes_on_the_results": {"notes": ["VASP then ran HSE06 on two of the defect's structures and on the perfect cell, with the atoms held. Those are the states that were stable in r²SCAN or might become so, and the hybrid hasn't tested any other charge. The valence-band top is the perfect cell's highest level, moved by r²SCAN's step from its k-point to the true top, and the gap of 1.0 eV is HSE06's by our DFT code. These values leave out spin–orbit coupling, which narrows the ground state's gap by 0.19 eV.", "As the Fermi level rises through the gap, the defect's charge goes from 0 to −1. (0/−1) is shallow: no deeper state of its hole was found, and a hydrogen-like model with a calculated band mass of 0.3 free-electron masses binds it by roughly 0.028 eV. No positive state was found to be stable in the gap.", "Counting from the valence-band top, the study from r²SCAN+rVV10's energies, in the same gap, has (0/−1) shallow, about 0.028 eV from the valence-band top by a hydrogen-like model.", "At a charge of −1, its 4 nearest Te (at first 2.77 Å away) move about 0.25 Å inwards.", "In HSE06 some of the charge is in a band at a charge of 0, so that state is left out.", "These further numbers aren't settled. A state at a charge of 0 isn't counted, since some of the charge is in a band. If it is counted, then by HSE06's own states, at 0 and −1, (0/−1) lies 0.03 eV inside the valence band. The energy of so spread a hole depends on the cell. At its one k-point, the perfect crystal's highest filled level lies 0.20 eV below the valence-band top, and the hole gains up to 0.08 eV by exchange with itself."]}, "run_times": {"this_property": ["Our DFT code, r²SCAN single point, 2 runs (8 atoms): 7 s (32 k-points) and 9 s (147 k-points) on 4 vCPUs (Intel Xeon 6975P-C).", "Our DFT code, r²SCAN single point with band energies, 3 runs (8 atoms): from 8 s (5×5×5 k-mesh, bands at 3 k-points) to 17 s (5×5×5 k-mesh, bands at 61 k-points) on 4 vCPUs, summing to 37 s.", "Our DFT code, HSE06 single point, 2 runs (8 atoms, 75 k-points): 43 to 45 s each on 16 vCPUs (AMD EPYC).", "Our DFT code, r²SCAN DFPT Γ-point phonons, permittivity and Born charges with their ground state (8 atoms, 147 k-points, 147-point k-mesh for the density and further k-points of its own for the field's response): 68 s on 16 vCPUs (AMD EPYC).", "pydefect, finite-size charge corrections, 6 runs: 2 to 3 s each on 4 vCPUs, summing to 15 s.", "Its runs, timed or not, include those on the perfect crystal, and the semilocal search for the defect's structures."]}}